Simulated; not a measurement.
{"material": "amorphous Y₀.₆Zr₀.₄O₁.₇ on InGaP₂", "family": "amorphous insulators on silicon, germanium and other cubic channels", "design": {"channel": "InGaP2", "host": "Y", "guest": "Zr", "share": 0.4, "nitrogen": 0}, "what": "one periodic stack of amorphous Y₀.₆Zr₀.₄O₁.₇ and InGaP₂(001), with two interfaces", "formula": "Ga24In24Y28Zr19O92P40", "method": "A stack is periodic, with two abrupt interfaces on InGaP₂(001), and has no native oxide, interlayer, hydrogen or fixed charge. Both of the channel's faces end in Ga and In. The insulator has just enough extra anions to take the electrons of the faces' cut bonds. The channel is an unstrained, ordered cell of eight atoms, and not a random alloy. The insulator was melted and quenched between the faces by the learned potential PET-MAD, with every mass set to 25 u, under restraints that keep the channel whole, its back bonds free of anions, the anions apart and the film unpolarised. Then r²SCAN relaxed it for up to about eight steps at one k-point, with the channel's inner planes held, and lined up the two sides by the potentials at their atoms. The insulator's edges are medians over 6 cells of the glass alone, which PET-MAD quenched and r²SCAN relaxed. They are from PBE0 with 1/ε∞ of exact exchange, in one snapshot of PET-MAD's zero-point and 300 K vibrations. The channel's edges are HSE06's at r²SCAN's lattice, with the valence edge raised as spin–orbit coupling raises r²SCAN's. The code is our DFT code, but for the channel's lattice and spin–orbit shift and the glass's ε∞, which are VASP's.", "check_against_measurements": {"summary": "This method failed its check, against internal photoemission from one group on 12 channels and photoemission from seven groups on silicon. Between channels, a change in the insulator's conduction edge over the channel's valence edge was 0.68 eV off (root mean square), where 0.5 was allowed and predicting no change gives 0.70. A change of insulator was 0.69 eV off for electrons, against 0.64, and 0.87 for holes, against 0.92. Without silica, both were about twice as far off as predicting no change. Against internal photoemission, the conduction edges of insulators other than silica lay 0.5 eV too low on silicon, on average, and 0.5 eV too high on germanium. Barriers for holes were 0.7 eV too high on average, and Al₂O₃'s and HfO₂'s on silicon 0.9 to 2.3 eV too high. Nine of the alloy channels weren't compared, SiGe among them. The channel's gap, which the barrier for electrons subtracts, is unchecked, as are the density, the permittivity and the bonds.", "properties": {}}, "caveats": ["The potential feels no long-range field, and it sets where the ions near the interface end up, and so the interface's dipole. Melting eight pairs again in r²SCAN moved their mean barriers by up to 0.7 eV, and the standard errors leave that out.", "A stack has a gap if r²SCAN gives it over 0.3 eV at its one k-point. The others are averaged in, and the mean is unsound if they are the majority.", "By our own rule, a cell is partly crystallised if its cations' strongest Bragg peak is over half a perfect crystal's. Glassy ones have 0.15 to 0.4 of it, and some lie between.", "The hybrid's gaps of these glasses can miss those of real films by about 2 eV either way. Silica's is 9.9 eV against a measured 8.9 (Afanas'ev and Stesmans, 2000)."], "this_stack": {"electron_barrier_ev": 1.542, "hole_barrier_ev": 2.547, "r2scan_gap_at_one_k_point_ev": 2.011}, "mean_of_all_stacks": {"electron_barrier_ev": 1.695, "hole_barrier_ev": 2.395, "percent_with_a_gap": 100.0}, "partly_crystallised": false, "strongest_bragg_peak_of_the_cations": 0.316, "mean_atom_of_the_channel_faces": {"bonds_to_insulator_anions": 2.25, "bonds_to_insulator_cations": 0.062, "bonds_along_the_face": 0.0, "share_with_under_four_bonds": 0.0}, "largest_force_left_ev_angstrom": 0.049, "quench_ps": 14.1, "structure_from_learned_potential": {"lattice_angstrom": [[11.355, 0.0, 0.0], [0.0, 11.355, 0.0], [0.0, 0.0, 32.297]], "sites_fractional": [["Ga", 0.9986, 0.025, 0.433], ["In", 0.2414, 0.2159, 0.4383], ["Ga", 0.0091, 0.493, 0.4381], ["In", 0.2016, 0.748, 0.4418], ["Ga", 0.5391, 0.0349, 0.45], ["In", 0.7754, 0.2695, 0.4483], ["Ga", 0.5006, 0.5085, 0.4333], ["In", 0.7287, 0.7326, 0.4482], ["P", 0.1271, 0.3691, 0.3954], ["P", 0.4025, 0.1207, 0.398], ["P", 0.1063, 0.8847, 0.3934], ["P", 0.3749, 0.6417, 0.3986], ["P", 0.6169, 0.3686, 0.398], ["P", 0.8763, 0.1416, 0.3933], ["P", 0.6209, 0.8813, 0.4028], ["P", 0.8861, 0.6292, 0.4009], ["Ga", 0.0035, 0.2544, 0.351], ["In", 0.2576, 0.0022, 0.352], ["Ga", 0.995, 0.7483, 0.352], ["In", 0.255, 0.5044, 0.3523], ["Ga", 0.5043, 0.2503, 0.352], ["In", 0.7482, 0.9988, 0.3529], ["Ga", 0.5009, 0.7574, 0.3545], ["In", 0.751, 0.5017, 0.3543], ["P", 0.1144, 0.125, 0.3076], ["P", 0.3856, 0.375, 0.3076], ["P", 0.1144, 0.625, 0.3076], ["P", 0.3856, 0.875, 0.3076], ["P", 0.6144, 0.125, 0.3076], ["P", 0.8856, 0.375, 0.3076], ["P", 0.6144, 0.625, 0.3076], ["P", 0.8856, 0.875, 0.3076], ["Ga", 0.0, 0.0, 0.2637], ["In", 0.25, 0.25, 0.2637], ["Ga", 0.0, 0.5, 0.2637], ["In", 0.25, 0.75, 0.2637], ["Ga", 0.5, 0.0, 0.2637], ["In", 0.75, 0.25, 0.2637], ["Ga", 0.5, 0.5, 0.2637], ["In", 0.75, 0.75, 0.2637], ["P", 0.1144, 0.375, 0.2197], ["P", 0.3856, 0.125, 0.2197], ["P", 0.1144, 0.875, 0.2197], ["P", 0.3856, 0.625, 0.2197], ["P", 0.6144, 0.375, 0.2197], ["P", 0.8856, 0.125, 0.2197], ["P", 0.6144, 0.875, 0.2197], ["P", 0.8856, 0.625, 0.2197], ["Ga", 0.0, 0.25, 0.1758], ["In", 0.25, 0.0, 0.1758], ["Ga", 0.0, 0.75, 0.1758], ["In", 0.25, 0.5, 0.1758], ["Ga", 0.5, 0.25, 0.1758], ["In", 0.75, 0.0, 0.1758], ["Ga", 0.5, 0.75, 0.1758], ["In", 0.75, 0.5, 0.1758], ["P", 0.1144, 0.125, 0.1318], ["P", 0.3856, 0.375, 0.1318], ["P", 0.1144, 0.625, 0.1318], ["P", 0.3856, 0.875, 0.1318], ["P", 0.6144, 0.125, 0.1318], ["P", 0.8856, 0.375, 0.1318], ["P", 0.6144, 0.625, 0.1318], ["P", 0.8856, 0.875, 0.1318], ["Ga", 0.9976, 0.0021, 0.0857], ["In", 0.255, 0.2445, 0.0895], ["Ga", 0.9995, 0.5044, 0.0886], ["In", 0.2485, 0.7527, 0.0835], ["Ga", 0.5016, 0.9963, 0.0859], ["In", 0.7511, 0.249, 0.0863], ["Ga", 0.5063, 0.4913, 0.0882], ["In", 0.7486, 0.7529, 0.0854], ["P", 0.1239, 0.3803, 0.0487], ["P", 0.3798, 0.1182, 0.0423], ["P", 0.1132, 0.8915, 0.0363], ["P", 0.3916, 0.6114, 0.0429], ["P", 0.6163, 0.3708, 0.0416], ["P", 0.8854, 0.127, 0.0387], ["P", 0.6222, 0.8852, 0.0385], ["P", 0.884, 0.6212, 0.0429], ["Ga", 0.0089, 0.2678, 0.0039], ["In", 0.217, 0.0557, 0.9905], ["Ga", 0.9848, 0.7616, 0.9998], ["In", 0.2888, 0.4501, 0.0019], ["Ga", 0.5059, 0.2297, 0.9983], ["In", 0.748, 0.0275, 0.9845], ["Ga", 0.5168, 0.732, 0.0028], ["In", 0.7511, 0.4977, 0.9936], ["O", 0.6867, 0.745, 0.5107], ["Zr", 0.6228, 0.9614, 0.7866], ["O", 0.8958, 0.0914, 0.6262], ["O", 0.8531, 0.5252, 0.8263], ["O", 0.4084, 0.6269, 0.8191], ["Zr", 0.5007, 0.7115, 0.8742], ["Zr", 0.751, 0.6278, 0.6266], ["O", 0.3266, 0.1578, 0.8025], ["Zr", 0.9545, 0.0702, 0.6913], ["O", 0.407, 0.4161, 0.5813], ["O", 0.0749, 0.0741, 0.5448], ["Zr", 0.5009, 0.7194, 0.7777], ["Zr", 0.0036, 0.93, 0.7813], ["Y", 0.7927, 0.9163, 0.6147], ["O", 0.4749, 0.9569, 0.4945], ["O", 0.4241, 0.7111, 0.7247], ["O", 0.0854, 0.6789, 0.9639], ["Y", 0.3231, 0.7453, 0.5923], ["Y", 0.9059, 0.3629, 0.6364], ["Y", 0.0893, 0.1321, 0.6101], ["O", 0.7899, 0.9914, 0.6846], ["Zr", 0.6812, 0.1881, 0.5423], ["Y", 0.4153, 0.307, 0.5251], ["O", 0.8758, 0.764, 0.6456], ["O", 0.3634, 0.8164, 0.8906], ["O", 0.857, 0.1817, 0.5196], ["O", 0.1259, 0.5867, 0.4643], ["O", 0.5152, 0.1765, 0.5725], ["O", 0.9564, 0.305, 0.8076], ["O", 0.1588, 0.688, 0.7147], ["O", 0.2629, 0.2142, 0.6214], ["Zr", 0.7058, 0.1466, 0.656], ["O", 0.1202, 0.2773, 0.7505], ["O", 0.4268, 0.4732, 0.4851], ["O", 0.9362, 0.8631, 0.5693], ["O", 0.044, 0.2432, 0.6723], ["O", 0.3449, 0.1756, 0.7096], ["O", 0.5408, 0.1143, 0.7644], ["O", 0.0804, 0.5763, 0.8831], ["Zr", 0.9126, 0.0003, 0.5295], ["Y", 0.8036, 0.7137, 0.8145], ["Zr", 0.1773, 0.865, 0.6898], ["Zr", 0.7035, 0.5242, 0.7192], ["O", 0.6532, 0.5411, 0.5859], ["O", 0.5755, 0.1054, 0.9671], ["O", 0.9648, 0.3785, 0.8955], ["O", 0.8498, 0.5893, 0.939], ["Y", 0.4945, 0.2983, 0.7311], ["O", 0.2384, 0.8003, 0.5017], ["O", 0.413, 0.681, 0.644], ["Y", 0.8072, 0.8114, 0.7123], ["Zr", 0.0213, 0.4506, 0.8416], ["O", 0.9739, 0.4575, 0.7197], ["O", 0.6314, 0.5775, 0.4561], ["Zr", 0.0362, 0.6113, 0.75], ["O", 0.6767, 0.3848, 0.9486], ["O", 0.196, 0.4566, 0.9456], ["O", 0.5178, 0.3674, 0.7972], ["O", 0.1763, 0.3336, 0.8481], ["Zr", 0.6852, 0.4493, 0.8191], ["O", 0.4042, 0.3325, 0.9665], ["O", 0.746, 0.4646, 0.66], ["O", 0.5944, 0.006, 0.6418], ["Y", 0.421, 0.0972, 0.627], ["O", 0.6099, 0.7977, 0.8235], ["O", 0.2247, 0.439, 0.6633], ["Y", 0.1201, 0.1794, 0.8079], ["Y", 0.5781, 0.3806, 0.611], ["O", 0.6533, 0.784, 0.6063], ["O", 0.6368, 0.1491, 0.4771], ["O", 0.212, 0.3841, 0.525], ["O", 0.8556, 0.8401, 0.9708], ["Y", 0.3159, 0.4396, 0.8088], ["O", 0.4104, 0.3164, 0.8763], ["O", 0.8114, 0.9077, 0.7873], ["Y", 0.2169, 0.4061, 0.5959], ["O", 0.3102, 0.0798, 0.9335], ["O", 0.9583, 0.1115, 0.7522], ["O", 0.1221, 0.2017, 0.9687], ["O", 0.9164, 0.3734, 0.974], ["O", 0.4433, 0.6893, 0.5414], ["O", 0.8234, 0.8034, 0.8766], ["O", 0.9274, 0.3802, 0.4704], ["Y", 0.454, 0.9483, 0.9358], ["O", 0.7301, 0.0028, 0.5537], ["O", 0.3262, 0.4053, 0.7403], ["O", 0.6374, 0.6517, 0.974], ["Y", 0.5217, 0.815, 0.6751], ["Zr", 0.7607, 0.7403, 0.9325], ["Y", 0.2662, 0.5731, 0.512], ["Y", 0.2677, 0.6945, 0.9321], ["O", 0.5993, 0.8187, 0.9138], ["O", 0.5368, 0.4736, 0.7039], ["O", 0.6417, 0.598, 0.7774], ["O", 0.0374, 0.3112, 0.5856], ["O", 0.1666, 0.7971, 0.6334], ["O", 0.736, 0.2556, 0.6045], ["O", 0.6241, 0.8488, 0.7358], ["Zr", 0.35, 0.0384, 0.7561], ["Y", 0.5854, 0.566, 0.523], ["O", 0.1785, 0.9842, 0.7643], ["O", 0.1886, 0.6071, 0.5744], ["O", 0.4178, 0.5924, 0.9126], ["O", 0.1131, 0.0184, 0.6659], ["O", 0.6717, 0.3198, 0.8628], ["Zr", 0.2086, 0.291, 0.6982], ["Y", 0.3492, 0.5626, 0.6941], ["O", 0.7498, 0.386, 0.7591], ["O", 0.3897, 0.8039, 0.9732], ["O", 0.0902, 0.1337, 0.4617], ["O", 0.919, 0.9411, 0.4734], ["Y", 0.8092, 0.2871, 0.9179], ["Y", 0.2572, 0.2759, 0.9177], ["Y", 0.022, 0.7098, 0.6003], ["O", 0.8238, 0.2311, 0.6939], ["O", 0.3452, 0.9304, 0.6928], ["Y", 0.5304, 0.4329, 0.9111], ["O", 0.9989, 0.0299, 0.8339], ["O", 0.677, 0.6794, 0.6833], ["O", 0.3725, 0.9399, 0.5801], ["Y", 0.5732, 0.857, 0.5448], ["O", 0.6203, 0.5643, 0.8655], ["O", 0.001, 0.7551, 0.7922], ["Y", 0.0411, 0.2688, 0.5157], ["Zr", 0.9263, 0.3053, 0.7462], ["Zr", 0.0192, 0.5166, 0.9364], ["O", 0.5545, 0.2396, 0.6638], ["O", 0.4441, 0.9065, 0.7836], ["Y", 0.2939, 0.9828, 0.5184], ["O", 0.8114, 0.0908, 0.9244], ["Y", 0.5154, 0.2049, 0.8335], ["O", 0.914, 0.5516, 0.6097], ["O", 0.1279, 0.5218, 0.7932], ["O", 0.8517, 0.6467, 0.7433], ["Y", 0.825, 0.9935, 0.8656], ["O", 0.3165, 0.1652, 0.4955], ["O", 0.652, 0.0544, 0.8403], ["O", 0.6161, 0.3524, 0.5318], ["O", 0.9936, 0.8929, 0.717]]}, "structure_after_r2scan": {"lattice_angstrom": [[11.355, 0.0, 0.0], [0.0, 11.355, 0.0], [0.0, 0.0, 32.297]], "sites_fractional": [["Ga", 0.9961, 0.0223, 0.4329], ["In", 0.2373, 0.2135, 0.4387], ["Ga", 0.0076, 0.4924, 0.4379], ["In", 0.202, 0.7461, 0.4411], ["Ga", 0.5347, 0.0328, 0.4498], ["In", 0.7774, 0.263, 0.4515], ["Ga", 0.5, 0.5063, 0.4335], ["In", 0.727, 0.7306, 0.4486], ["P", 0.1255, 0.3679, 0.3955], ["P", 0.3998, 0.1214, 0.3981], ["P", 0.1049, 0.8833, 0.3932], ["P", 0.375, 0.6412, 0.3987], ["P", 0.6175, 0.3637, 0.3995], ["P", 0.8746, 0.1417, 0.3936], ["P", 0.6189, 0.8801, 0.4029], ["P", 0.8843, 0.6292, 0.4009], ["Ga", 0.0024, 0.2535, 0.351], ["In", 0.2568, 0.0019, 0.3522], ["Ga", 0.9939, 0.7469, 0.3519], ["In", 0.2542, 0.5035, 0.3526], ["Ga", 0.5041, 0.25, 0.3522], ["In", 0.7474, 0.9981, 0.3533], ["Ga", 0.5006, 0.757, 0.3545], ["In", 0.7487, 0.4992, 0.3551], ["P", 0.1144, 0.125, 0.3076], ["P", 0.3856, 0.375, 0.3076], ["P", 0.1144, 0.625, 0.3076], ["P", 0.3856, 0.875, 0.3076], ["P", 0.6144, 0.125, 0.3076], ["P", 0.8856, 0.375, 0.3076], ["P", 0.6144, 0.625, 0.3076], ["P", 0.8856, 0.875, 0.3076], ["Ga", 0.0, 0.0, 0.2637], ["In", 0.25, 0.25, 0.2637], ["Ga", 0.0, 0.5, 0.2637], ["In", 0.25, 0.75, 0.2637], ["Ga", 0.5, 0.0, 0.2637], ["In", 0.75, 0.25, 0.2637], ["Ga", 0.5, 0.5, 0.2637], ["In", 0.75, 0.75, 0.2637], ["P", 0.1144, 0.375, 0.2197], ["P", 0.3856, 0.125, 0.2197], ["P", 0.1144, 0.875, 0.2197], ["P", 0.3856, 0.625, 0.2197], ["P", 0.6144, 0.375, 0.2197], ["P", 0.8856, 0.125, 0.2197], ["P", 0.6144, 0.875, 0.2197], ["P", 0.8856, 0.625, 0.2197], ["Ga", 0.0, 0.25, 0.1758], ["In", 0.25, 0.0, 0.1758], ["Ga", 0.0, 0.75, 0.1758], ["In", 0.25, 0.5, 0.1758], ["Ga", 0.5, 0.25, 0.1758], ["In", 0.75, 0.0, 0.1758], ["Ga", 0.5, 0.75, 0.1758], ["In", 0.75, 0.5, 0.1758], ["P", 0.1144, 0.125, 0.1318], ["P", 0.3856, 0.375, 0.1318], ["P", 0.1144, 0.625, 0.1318], ["P", 0.3856, 0.875, 0.1318], ["P", 0.6144, 0.125, 0.1318], ["P", 0.8856, 0.375, 0.1318], ["P", 0.6144, 0.625, 0.1318], ["P", 0.8856, 0.875, 0.1318], ["Ga", 0.9975, 0.0011, 0.0855], ["In", 0.2539, 0.2453, 0.0897], ["Ga", 0.9989, 0.5048, 0.0888], ["In", 0.2485, 0.7518, 0.0835], ["Ga", 0.5019, 0.9958, 0.0859], ["In", 0.751, 0.2486, 0.0862], ["Ga", 0.5052, 0.4914, 0.088], ["In", 0.7489, 0.7522, 0.0853], ["P", 0.1215, 0.3799, 0.0489], ["P", 0.3791, 0.1177, 0.0433], ["P", 0.1122, 0.8875, 0.0366], ["P", 0.3892, 0.6099, 0.0426], ["P", 0.6143, 0.3691, 0.0415], ["P", 0.8841, 0.1252, 0.0385], ["P", 0.6217, 0.884, 0.0383], ["P", 0.8826, 0.6187, 0.0427], ["Ga", 0.0076, 0.2658, 0.0039], ["In", 0.2177, 0.0514, 0.9924], ["Ga", 0.9834, 0.7574, 0.9993], ["In", 0.2859, 0.4469, 0.0016], ["Ga", 0.5042, 0.2271, 0.9983], ["In", 0.747, 0.024, 0.9843], ["Ga", 0.5155, 0.7306, 0.0027], ["In", 0.7488, 0.4947, 0.9933], ["O", 0.683, 0.7425, 0.5113], ["Zr", 0.6148, 0.9579, 0.7866], ["O", 0.8895, 0.0893, 0.6261], ["O", 0.8459, 0.522, 0.8254], ["O", 0.4018, 0.6244, 0.8186], ["Zr", 0.4972, 0.7079, 0.8737], ["Zr", 0.7443, 0.6278, 0.6265], ["O", 0.3178, 0.1521, 0.8012], ["Zr", 0.9464, 0.0674, 0.6908], ["O", 0.4001, 0.4121, 0.5829], ["O", 0.0608, 0.0795, 0.5448], ["Zr", 0.4936, 0.7165, 0.7767], ["Zr", 0.9977, 0.9274, 0.7803], ["Y", 0.7875, 0.9152, 0.6137], ["O", 0.4709, 0.9531, 0.4942], ["O", 0.4138, 0.7068, 0.7243], ["O", 0.0832, 0.6743, 0.9633], ["Y", 0.3161, 0.7457, 0.592], ["Y", 0.9004, 0.3651, 0.6365], ["Y", 0.0809, 0.1329, 0.6101], ["O", 0.7817, 0.9887, 0.6838], ["Zr", 0.6704, 0.1854, 0.5419], ["Y", 0.4085, 0.3071, 0.5255], ["O", 0.8693, 0.7637, 0.6449], ["O", 0.3615, 0.8145, 0.8904], ["O", 0.8461, 0.1842, 0.5156], ["O", 0.1234, 0.5869, 0.464], ["O", 0.506, 0.1735, 0.5719], ["O", 0.9494, 0.3021, 0.806], ["O", 0.1439, 0.6919, 0.7143], ["O", 0.253, 0.2163, 0.625], ["Zr", 0.6992, 0.1435, 0.6555], ["O", 0.1148, 0.2784, 0.7489], ["O", 0.4234, 0.4733, 0.4854], ["O", 0.9301, 0.8636, 0.5684], ["O", 0.0337, 0.2425, 0.6726], ["O", 0.3402, 0.1728, 0.709], ["O", 0.5342, 0.1107, 0.7642], ["O", 0.0728, 0.5714, 0.8821], ["Zr", 0.9039, 0.0009, 0.5285], ["Y", 0.7963, 0.7106, 0.8142], ["Zr", 0.1699, 0.865, 0.69], ["Zr", 0.7021, 0.5216, 0.7189], ["O", 0.6464, 0.541, 0.5861], ["O", 0.5733, 0.1014, 0.968], ["O", 0.9598, 0.3729, 0.8945], ["O", 0.8477, 0.5862, 0.9391], ["Y", 0.4903, 0.2953, 0.7307], ["O", 0.2358, 0.798, 0.5015], ["O", 0.4091, 0.6806, 0.6428], ["Y", 0.7992, 0.8102, 0.7116], ["Zr", 0.0142, 0.447, 0.8408], ["O", 0.9594, 0.457, 0.7176], ["O", 0.6302, 0.5756, 0.4565], ["Zr", 0.0265, 0.6102, 0.7489], ["O", 0.6726, 0.3818, 0.9481], ["O", 0.1915, 0.4507, 0.9457], ["O", 0.5087, 0.3644, 0.7973], ["O", 0.171, 0.3337, 0.8454], ["Zr", 0.6773, 0.4453, 0.8183], ["O", 0.4013, 0.3297, 0.967], ["O", 0.7402, 0.4629, 0.6594], ["O", 0.5851, 0.004, 0.6422], ["Y", 0.414, 0.0967, 0.628], ["O", 0.6025, 0.7933, 0.8232], ["O", 0.2162, 0.4402, 0.6632], ["Y", 0.1131, 0.1783, 0.8059], ["Y", 0.5741, 0.3797, 0.6112], ["O", 0.6471, 0.7844, 0.6065], ["O", 0.6278, 0.1468, 0.4781], ["O", 0.2083, 0.3833, 0.5253], ["O", 0.854, 0.8367, 0.9706], ["Y", 0.3047, 0.4398, 0.8056], ["O", 0.4076, 0.3032, 0.8786], ["O", 0.8037, 0.9061, 0.7872], ["Y", 0.2097, 0.4081, 0.5958], ["O", 0.3085, 0.0746, 0.9353], ["O", 0.9559, 0.1098, 0.7518], ["O", 0.1222, 0.1967, 0.9702], ["O", 0.9152, 0.3704, 0.9733], ["O", 0.4393, 0.6885, 0.5417], ["O", 0.8188, 0.8001, 0.8761], ["O", 0.9273, 0.381, 0.4708], ["Y", 0.4533, 0.9462, 0.9354], ["O", 0.7239, 0.0024, 0.5532], ["O", 0.3222, 0.4019, 0.7382], ["O", 0.636, 0.6504, 0.9742], ["Y", 0.5148, 0.8146, 0.6745], ["Zr", 0.7584, 0.7368, 0.9326], ["Y", 0.2622, 0.5733, 0.5115], ["Y", 0.2665, 0.695, 0.9323], ["O", 0.5963, 0.8145, 0.9135], ["O", 0.5331, 0.4695, 0.7023], ["O", 0.6332, 0.5933, 0.7766], ["O", 0.0314, 0.3117, 0.5857], ["O", 0.1594, 0.7967, 0.6332], ["O", 0.7289, 0.2524, 0.6042], ["O", 0.6164, 0.8445, 0.7356], ["Zr", 0.344, 0.0344, 0.7547], ["Y", 0.5809, 0.5644, 0.523], ["O", 0.1731, 0.9754, 0.7614], ["O", 0.1836, 0.6062, 0.5742], ["O", 0.4145, 0.5898, 0.913], ["O", 0.1061, 0.0186, 0.6657], ["O", 0.6651, 0.3165, 0.8622], ["Zr", 0.204, 0.2882, 0.6958], ["Y", 0.3529, 0.5561, 0.6918], ["O", 0.7409, 0.3818, 0.7585], ["O", 0.3883, 0.8027, 0.9732], ["O", 0.0867, 0.1309, 0.462], ["O", 0.9129, 0.9401, 0.473], ["Y", 0.8041, 0.2833, 0.9174], ["Y", 0.2547, 0.2688, 0.9191], ["Y", 0.0155, 0.7101, 0.5997], ["O", 0.8145, 0.2259, 0.6945], ["O", 0.3403, 0.9282, 0.6918], ["Y", 0.5257, 0.4276, 0.9106], ["O", 0.9936, 0.0257, 0.8327], ["O", 0.6705, 0.6769, 0.6829], ["O", 0.3647, 0.9392, 0.5801], ["Y", 0.5673, 0.8533, 0.5445], ["O", 0.6148, 0.5603, 0.8649], ["O", 0.9916, 0.7526, 0.7913], ["Y", 0.0378, 0.2689, 0.5154], ["Zr", 0.9213, 0.3019, 0.7445], ["Zr", 0.0163, 0.5116, 0.9358], ["O", 0.5481, 0.237, 0.6633], ["O", 0.4369, 0.9026, 0.7832], ["Y", 0.2926, 0.9799, 0.5177], ["O", 0.8067, 0.0864, 0.9236], ["Y", 0.5075, 0.2007, 0.8332], ["O", 0.908, 0.5516, 0.6098], ["O", 0.1191, 0.5207, 0.7916], ["O", 0.8414, 0.6449, 0.7429], ["Y", 0.8192, 0.9896, 0.8647], ["O", 0.3103, 0.164, 0.4965], ["O", 0.6433, 0.0492, 0.8404], ["O", 0.6093, 0.3517, 0.5328], ["O", 0.9834, 0.8929, 0.7161]]}, "definitions": "The barrier for holes is the channel's valence edge less the insulator's, and that for electrons is the insulator's conduction edge less the channel's. By our own rule, the glass's valence edge passes over one filled level for every 20 anions, which in oxides usually puts it 0.2 to 0.7 eV under the highest, and with nitrogen can put it further. Its conduction edge passes over up to as many empty levels that are spread over fewer than ten atoms.", "run_times": ["r²SCAN and HSE06 on the channel's crystal in our DFT code (8 atoms): 85 s on 16 vCPUs (Intel Xeon).", "melt, quench and vibrations of the glass with PET-MAD, 6 runs (100 atoms): 1,414 to 1,990 s each on 4 vCPUs (AMD EPYC).", "r²SCAN relaxation of the glass in our DFT code, 6 runs (100 atoms): 198 to 527 s each on 16 vCPUs (AMD EPYC, Intel Xeon).", "levels of the glass in our DFT code, once with HSE06 and twice with dielectric-dependent PBE0, 6 runs (100 atoms): 188 to 588 s each on 16 vCPUs (AMD EPYC, Intel Xeon).", "melt and quench of the insulator on the channel with PET-MAD, 10 runs (227 atoms): 833 to 1,449 s each on 16 vCPUs (AMD EPYC).", "r²SCAN relaxation of the stack in our DFT code, 10 runs (227 atoms): 212 to 388 s each on 16 vCPUs (AMD EPYC, Intel Xeon)."]}